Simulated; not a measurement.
{"formula": "TiTa3(PO4)6", "space_group": "P1", "property": "magnetic ordering temperature, exchange couplings and magnons", "method": {"name": "r²SCAN+U (U = 1.4 eV on Ti) fit to collinear orders' energies, with a classical Monte Carlo", "program": "The DFT code and UppASD 6.0.2", "known_error": "On oxides and fluorides with a U it was mostly too low, and came within a quarter of the measured ordering temperature for 7 of 9 in our first test but only 1 of 11 in a second, where it gave 0.1 to 2 times the measured one, and it was far too high for a ferromagnetic iodide."}, "notes": ["These values belong to the calculated collinear order, which may well not be the real one, and another order would have others.", "The couplings are from the energies of collinear orders, with the relaxed crystal held. 14 runs were made, in cells of up to 68 atoms. The k-meshes have 12 points.", "The values leave out spin–orbit coupling.", "The remaining notes are on the crystal's structure and ground state.", "r²SCAN+U can choose the wrong magnetic order, or give one to a crystal that really has none.", "A U can give moments to a compound with one d electron that really has none, as it does the metal SrVO₃, and VO₂, whose ions really pair.", "With a U, an order of the d orbitals can distort a crystal far more than it really does."], "caution": "Some of these results are doubtful; see the notes after them.", "structure": {"cell": {"a": 8.674, "b": 8.681, "c": 8.935, "alpha": 90.17, "beta": 118.78, "gamma": 119.96}, "sites": [["Ti", "1a", 0, 0, 0], ["Ta", "1a", 0.0007, 0.4995, 0.4998], ["Ta", "1a", 0.5689, 0.2837, 0.852], ["Ta", "1a", 0.5692, 0.7844, 0.3498], ["P", "1a", 0.0673, 0.3935, 0.1716], ["P", "1a", 0.0683, 0.1753, 0.6795], ["P", "1a", 0.5015, 0.1079, 0.1752], ["P", "1a", 0.5064, 0.8913, 0.6811], ["P", "1a", 0.7836, 0.6737, 0.1735], ["P", "1a", 0.7883, 0.6131, 0.6794], ["O", "1a", 0.0561, 0.1583, 0.8396], ["O", "1a", 0.0558, 0.217, 0.1468], ["O", "1a", 0.0721, 0.4373, 0.341], ["O", "1a", 0.0899, 0.3568, 0.6435], ["O", "1a", 0.2667, 0.1903, 0.7069], ["O", "1a", 0.2746, 0.5639, 0.2001], ["O", "1a", 0.287, 0.7307, 0.6411], ["O", "1a", 0.3152, 0.0958, 0.1545], ["O", "1a", 0.4932, 0.928, 0.2], ["O", "1a", 0.5054, 0.8605, 0.5104], ["O", "1a", 0.5178, 0.0742, 0.7072], ["O", "1a", 0.5211, 0.1376, 0.0129], ["O", "1a", 0.6301, 0.4939, 0.01], ["O", "1a", 0.633, 0.4415, 0.706], ["O", "1a", 0.6399, 0.7109, 0.1994], ["O", "1a", 0.6502, 0.6402, 0.5069], ["O", "1a", 0.6803, 0.8964, 0.844], ["O", "1a", 0.7116, 0.2695, 0.3456], ["O", "1a", 0.8701, 0.0081, 0.5071], ["O", "1a", 0.8778, 0.3835, 0.0092], ["O", "1a", 0.9014, 0.6303, 0.3424], ["O", "1a", 0.917, 0.5592, 0.6466], ["O", "1a", 0.9397, 0.7852, 0.8403], ["O", "1a", 0.9412, 0.837, 0.1536]], "relaxed_in": "r²SCAN+U (U = 1.4 eV on Ti)", "starting_structure": "a guess, made by putting other elements into another crystal's structure, and relaxing or resizing it with learned potentials"}, "values": {"curie_temperature_K": null}, "ground_state": {"method": "r²SCAN+U", "program": "dft", "energy_above_hull_meV_per_atom": 0, "magnetic_order": "ferromagnetic", "kind_of_order_is_decided_in_this_method": false}, "notes_on_the_results": {"notes": ["The fit is too poor for any of the figures below to be given as a value. Such a misfit comes from couplings of more than two spins, from orbitals that are filled differently in different orders, or from longer couplings than could be fitted.", "They are fitted to E = −Σ J e·e over pairs of unit vectors, so a positive J favours parallel spins. There are 6 couplings, out to 9.0 Å, which take in those of longer bonds. Of the couplings, 2 are too small to tell from none, and taken as none. The fit misses the energies by 0.00 meV per spin, where those energies span 0.03 meV per spin. The spins are Ti 1.0 μB, by the orders' net moments.", "No coupling reaches 0.01 meV, so its spins are as good as free, and there are no values.", "The remaining notes are on the crystal's structure and ground state.", "The crystal's structure is within 0.1 Å of space group R3.", "The crystal's relaxation began in space group R3 with 34 atoms in the primitive cell, and didn't keep that symmetry.", "The magnetic order is undecided, since the lowest states are too close to rank with confidence. The spins lie 8.7 Å or more apart and hardly couple, so they would be paramagnetic at all but the lowest temperatures."]}, "run_times": {"this_property": ["r²SCAN+U single point, 14 runs (68 atoms, 12 k-points, spin-polarised): 38 to 57 s each on 16 vCPUs (AMD EPYC), summing to 11 min."]}}